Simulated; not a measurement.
{"formula": "Ta3V8Mo", "space_group": "P3m1", "property": "electric field gradients and quadrupole couplings", "method": {"name": "r²SCAN", "program": "dft", "known_error": "In our tests on 74 crystals, 83 quadrupole couplings of various elements lay typically 10% from the measured ones, and within 25% four times in five, though small ones can be far off."}, "notes": ["The gradients are for atoms at rest. Vzz is the tensor's principal value of largest size. A coupling is the size of eQVzz/h, for the isotope's tabulated quadrupole moment Q (Stone, IAEA, INDC(NDS)-0833, 2021). A site's number counts its element's sites in the structure's order.", "Spin–orbit coupling is left out, which can move the gradients at and beside Ta. In our tests it moved some heavy elements' by next to nothing, and Bi's in Bi₂Se₃ by over half."], "caution": "Some of these results are doubtful; see the notes after them.", "values": {"sites": {"Ta1": {"Vzz_1e21_V_per_m2": 1.98, "asymmetry": 0.0, "isotope": "181Ta", "quadrupole_coupling_size_MHz": 152, "highest_NQR_line_MHz": 32.6}, "Ta2": {"Vzz_1e21_V_per_m2": 4.41, "asymmetry": 0.0, "isotope": "181Ta", "quadrupole_coupling_size_MHz": 338, "highest_NQR_line_MHz": 72.4}, "Ta3": {"Vzz_1e21_V_per_m2": 4.85, "asymmetry": 0.0, "isotope": "181Ta", "quadrupole_coupling_size_MHz": 372, "highest_NQR_line_MHz": 79.7}, "V1": {"Vzz_1e21_V_per_m2": 4.65, "asymmetry": 0.0, "Vzz_axis": "along c", "isotope": "51V", "quadrupole_coupling_size_MHz": 5.85, "highest_NQR_line_MHz": 1.25}, "V2": {"Vzz_1e21_V_per_m2": 4.67, "asymmetry": 0.0, "Vzz_axis": "along c", "isotope": "51V", "quadrupole_coupling_size_MHz": 5.87, "highest_NQR_line_MHz": 1.26}, "V3": {"Vzz_1e21_V_per_m2": -2.46, "asymmetry": 0.87, "Vzz_axis": "at right angles to c", "isotope": "51V", "quadrupole_coupling_size_MHz": 3.09, "highest_NQR_line_MHz": 0.607}, "V4": {"Vzz_1e21_V_per_m2": -2.15, "asymmetry": 0.59, "Vzz_axis": "at right angles to c", "isotope": "51V", "quadrupole_coupling_size_MHz": 2.7, "highest_NQR_line_MHz": 0.558}, "Mo": {"Vzz_1e21_V_per_m2": 1.05, "asymmetry": 0.0, "isotope": "95Mo", "quadrupole_coupling_size_MHz": 0.559, "highest_NQR_line_MHz": 0.168}}}, "structure": {"cell": {"a": 5.037, "c": 8.04}, "sites": [["Ta", "1a", 0, 0, 0], ["Ta", "1a", 0, 0, 0.3776], ["Ta", "1b", "1/3", "2/3", 0.5025], ["V", "1c", "2/3", "1/3", 0.4394], ["V", "1c", "2/3", "1/3", 0.9385], ["V", "3d", 0.4973, 0.5027, 0.1867], ["V", "3d", 0.8358, 0.1642, 0.6909], ["Mo", "1b", "1/3", "2/3", 0.8785]], "relaxed_in": "r²SCAN", "starting_structure": "a calculated one from the Alexandria database"}, "ground_state": {"method": "r²SCAN", "program": "dft", "energy_above_hull_meV_per_atom": 15, "magnetic_order": "none"}, "notes_on_the_results": {"notes": ["At V4, a coarser mesh of k-points changes the gradient by 5%.", "By Löwdin's projections, V1's d orbitals hold 4.03 electrons, and dxy + dx²−y² − (dxz + dyz)/2 − dz² is −0.24, with z along the axis of Vzz; V2's d orbitals hold 4.04 electrons, and dxy + dx²−y² − (dxz + dyz)/2 − dz² is −0.29, with z along the axis of Vzz; V3's d orbitals hold 4.02 electrons, and dxy + dx²−y² − (dxz + dyz)/2 − dz² is +0.05, with z along the axis of Vzz. These counts move charge from anions to cations, so they compare only between sites with like neighbours, and to about 0.03 electron. A positive imbalance makes Vzz more positive, but uneven p orbitals, which aren't counted, often outweigh it.", "At Ta1, Ta2, Ta3 and Mo, a coarser mesh of k-points may change the gradient by up to a quarter, or by 0.04 × 10²¹ V/m² where it is small.", "Where the asymmetry is near 1, Vzz's sign and axis say little."]}, "run_times": {"this_property": ["r²SCAN single point with electric field gradients (12 atoms, 1,352 k-points): 23 s on 16 vCPUs (AMD EPYC).", "r²SCAN single point with electric field gradients (12 atoms, 600 k-points): 39 s on 4 vCPUs (AMD EPYC).", "r²SCAN single point (12 atoms, 600 k-points): 58 s on 4 vCPUs (AMD EPYC).", "Together these used 13 vCPU-minutes."]}}